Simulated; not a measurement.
{"title": "Li dissolved in CsCl-type RuSi", "series": ["Guests in CsCl-type RuSi, between the sites", "Guests in CsCl-type RuSi, on the Ru site", "Guests in CsCl-type RuSi, on the Si site", "Li in silicides, between the sites", "Li in silicides, on a metal's site", "Li in silicides, on a non-metal's site"], "method": "Plane-wave PAW DFT in our DFT code, in a neutral periodic cell of the ideal crystal, of fixed size, at 0 K, with no zero-point energy or spin–orbit coupling. The learned potential PET-OMat-S 1.0 proposed starting structures, and gives none of the values. r²SCAN relaxed them with quicker settings: a 2×2×2 k-mesh, a smearing of 0.2 eV, coarser grids, larger cores for a host's late metals, and plane waves that fade out around 390 eV. r²SCAN's energies are single points at those structures, on a 6×6×6 mesh (interpolated from a coarser one) with that cutoff at 450 eV and a search for lower electronic and magnetic states, and are extrapolated from a smearing of 0.1 eV to none. PBEsol, RPBE and optB86b-vdW gave single points on the coarse mesh, with spin only where r²SCAN has moments and with those structures stretched to each one's own lattice, and take r²SCAN's correction for the mesh.", "definitions": "A solution energy is that of putting one guest atom in the crystal, and is positive where that costs energy. The guest comes from body-centred cubic Li. A removed host atom goes to a reservoir at either of two limits. Each is where the host meets that pure element (hexagonal close-packed Ru; diamond-cubic Si) or, if that comes first, where the other element's vacancies cost nothing. Each method has its own limits, which are named as in r²SCAN. These are outer bounds, which ignore antisites, the host's other compounds and any that the guest would form. A relaxation volume is by how much the defect would swell a free crystal, from the cell's pressure. The strain energy is roughly what that swelling would take off the solution energy, and hasn't been taken off. A route's highest saddle includes the making of any vacancy, and so is its activation energy in equilibrium, along its easiest direction. Routes and sites that aren't listed aren't compared, and may be lower.", "known_errors": "These solution energies haven't been checked against measurements. Interstitials' barriers in compounds haven't been checked against measurements. In compounds, activation energies were on average 51% off the measured ones, and 9 of 10 were too high. That misses our mark for the values. In tests, a final mesh 1.6 times as dense moved 9 solution energies by 0.03 eV on average (0.9% of their size, and 0.06 eV at most). Cells of twice the size moved 15 solution energies by 0.05 eV on average (1.4% of their size, and 0.19 eV at most). VASP in our DFT code's place moved 9 solution energies by 0.01 eV on average (0.3% of their size, and 0.03 eV at most).", "doubts": ["Some of these results are doubtful; see the notes after them."], "host": {"name": "CsCl-type RuSi", "structure": "CsCl type", "space_group": "Pm-3m (221)", "r²SCAN lattice constants, Å": [2.914, 2.914, 2.914], "r²SCAN bulk modulus, GPa": 279, "supercell": "108 sites, at least 12.36 Å from their images", "formation energy, eV per atom": {"r²SCAN": -0.65, "PBEsol": -0.71, "RPBE": -0.6, "optB86b-vdW": -0.59}, "r²SCAN mean Bader charges, e": {"Ru": -0.78, "Si": 0.78}, "r²SCAN chemical potentials, in eV from the pure elements'": {"Si-rich": {"Ru": -1.3, "Si": 0.0}}}, "sites": {"on the Ru site": {"solution energy, eV": {"against pure Ru": {"r²SCAN": 1.79, "PBEsol": 1.69, "RPBE": 1.63, "optB86b-vdW": 1.59}, "Ru-rich (where Si vacancies cost nothing)": {"PBEsol": 1.18, "RPBE": 0.9, "optB86b-vdW": 1.01}, "Si-rich": {"r²SCAN": 0.49, "PBEsol": 0.26, "RPBE": 0.43, "optB86b-vdW": 0.41}}, "in r²SCAN": {"guest's nearest atoms' distances, Å": {"Si": [2.5, 2.5, 2.5, 2.5, 2.5, 2.5, 2.5, 2.5], "Ru": [2.9, 2.9, 2.9, 2.9, 2.9, 2.9]}, "guest's Bader charge, e": 0.83, "guest's Bader volume, Å³": 2.7, "guest's moment, μB": 0.0, "relaxation volume, Å³": -1.0, "those distances in the perfect crystal, Å": {"Si": [2.52, 2.52, 2.52, 2.52, 2.52, 2.52, 2.52, 2.52], "Ru": [2.91, 2.91, 2.91, 2.91, 2.91, 2.91]}, "guest's distance from the site, Å": 0.0, "largest move of a host atom, Å": 0.02, "strain energy of the fixed cell, eV": 0.0, "atoms around the guest (x y z from it, Å)": "Si -1.44 -1.44 -1.44; Si -1.44 1.44 -1.44; Si 1.45 -1.44 -1.44; Si 1.45 1.44 -1.44; Si -1.44 -1.44 1.44; Si -1.44 1.44 1.44; Si 1.44 1.44 1.44; Si 1.45 -1.44 1.44; Ru -2.90 0.00 0.00; Ru 0.00 -2.90 0.00; Ru 0.00 2.90 0.00; Ru 2.90 0.00 0.00; Ru 0.00 0.00 -2.90; Ru 0.00 0.00 2.90"}}, "on the Si site": {"solution energy, eV": {"against pure Si": {"r²SCAN": -0.95, "PBEsol": -0.42, "RPBE": -0.66, "optB86b-vdW": -0.7}, "Ru-rich (where Si vacancies cost nothing)": {"PBEsol": -1.34, "RPBE": -1.13, "optB86b-vdW": -1.3}, "Si-rich": {"r²SCAN": -0.95, "PBEsol": -0.42, "RPBE": -0.66, "optB86b-vdW": -0.7}}, "in r²SCAN": {"guest's nearest atoms' distances, Å": {"Ru": [2.59, 2.59, 2.59, 2.59, 2.59, 2.59, 2.59, 2.59], "Si": [2.84, 2.84, 2.84, 2.84, 2.84, 2.84]}, "guest's Bader charge, e": 0.84, "guest's Bader volume, Å³": 2.7, "guest's moment, μB": 0.0, "relaxation volume, Å³": -3.0, "those distances in the perfect crystal, Å": {"Ru": [2.52, 2.52, 2.52, 2.52, 2.52, 2.52, 2.52, 2.52], "Si": [2.91, 2.91, 2.91, 2.91, 2.91, 2.91]}, "guest's distance from the site, Å": 0.0, "largest move of a host atom, Å": 0.08, "strain energy of the fixed cell, eV": 0.01, "atoms around the guest (x y z from it, Å)": "Ru 1.49 -1.49 1.49; Ru 1.49 1.49 1.49; Ru -1.49 1.49 1.49; Ru -1.49 -1.49 1.49; Ru 1.49 -1.49 -1.49; Ru 1.49 1.49 -1.49; Ru -1.49 -1.49 -1.49; Ru -1.49 1.49 -1.49; Si 0.00 0.00 2.84; Si 0.00 0.00 -2.84; Si 2.84 0.00 0.00; Si 0.00 -2.84 0.00; Si 0.00 2.84 0.00; Si -2.84 0.00 0.00"}}, "added, as an interstitial": {"solution energy, eV": {"r²SCAN": 5.13, "PBEsol": 5.24, "RPBE": 4.79, "optB86b-vdW": 4.8}, "agreement": "r²SCAN, PBEsol, RPBE and optB86b-vdW put it from 4.79 to 5.24 eV, a spread of 9% of r²SCAN's value.", "in r²SCAN": {"form": "The guest is on a site of Si, 0.5 Å from its centre. Empty or shared site: Si (3.4 Å from the guest). An atom of Si lies off the sites, 2.1 Å from the guest. An atom of Si (4.2 Å from the guest) lies off the sites, 2.1 Å from an atom of Si.", "guest's nearest atoms' distances, Å": {"Si": [2.1, 2.42], "Ru": [2.37, 2.37, 2.37, 2.37]}, "guest's moment, μB": 0.0, "relaxation volume, Å³": 19.1, "strain energy of the fixed cell, eV": 0.24}}}, "compared": {"Ru-rich (where Si vacancies cost nothing)": {"lowest of these sites": {"r²SCAN": "Si site", "PBEsol": "Si site", "RPBE": "Si site", "optB86b-vdW": "Si site"}, "each route's highest saddle over the guest on its lowest site, eV": {"as an interstitial": {"r²SCAN": 6.79, "PBEsol": 6.78, "RPBE": 6.31, "optB86b-vdW": 6.46}, "by Ru vacancies": {"r²SCAN": 6.8, "PBEsol": 7.75, "RPBE": 6.5, "optB86b-vdW": 7.12}, "by Si vacancies": {"r²SCAN": 2.72, "PBEsol": 2.65, "RPBE": 2.41, "optB86b-vdW": 2.49}}, "lowest of these routes": {"r²SCAN": "by Si vacancies", "PBEsol": "by Si vacancies", "RPBE": "by Si vacancies", "optB86b-vdW": "by Si vacancies"}}, "Si-rich": {"lowest of these sites": {"r²SCAN": "Si site", "PBEsol": "Si site", "RPBE": "Si site", "optB86b-vdW": "Si site"}, "each route's highest saddle over the guest on its lowest site, eV": {"as an interstitial": {"r²SCAN": 6.52, "PBEsol": 5.86, "RPBE": 5.84, "optB86b-vdW": 5.86}, "by Ru vacancies": {"r²SCAN": 5.99, "PBEsol": 4.99, "RPBE": 5.09, "optB86b-vdW": 5.32}, "by Si vacancies": {"r²SCAN": 2.99, "PBEsol": 3.57, "RPBE": 2.88, "optB86b-vdW": 3.09}}, "lowest of these routes": {"r²SCAN": "by Si vacancies", "PBEsol": "by Si vacancies", "RPBE": "by Si vacancies", "optB86b-vdW": "by Si vacancies"}}}, "notes_on_the_results": {"doubts": ["In r²SCAN the guest and a vacancy on the Si sites still repel by 0.56 eV when 5.05 Å apart. If that comes from the cell's size, that site's solution, binding and activation energies are off by up to as much.", "The route by Ru vacancies has doubts, which its own record lists.", "The route by Si vacancies has doubts, which its own record lists."]}, "run_times": ["r²SCAN relaxation of the perfect supercell, in our DFT code (108 atoms): 90 s on 16 vCPUs (Intel Xeon).", "r²SCAN single points at the full cutoff, on the fine mesh with a search for lower electronic states, and on the coarse mesh, in our DFT code, 8 runs (108 to 109 atoms): 40 to 50 s each on one H100.", "single points in PBEsol, RPBE, optB86b-vdW, in our DFT code, 4 runs (108 to 109 atoms): 10 to 26 s each on one H100.", "relaxations of a reference crystal or molecule in each functional, in our DFT code, 8 runs (2 to 8 atoms): 6 to 16 s each on 8 vCPUs (AMD EPYC, Intel Xeon).", "a search for single sites' forms with the learned potential PET-OMat-S 1.0, which only proposes structures, 2 runs (108 atoms): 45 to 48 s each on 4 vCPUs (Intel Xeon).", "r²SCAN relaxations of one site, in our DFT code, 2 runs (108 atoms): 50 to 60 s each on 8 vCPUs (AMD EPYC 9755).", "a search for forms and paths with the learned potential PET-OMat-S 1.0, which only proposes structures (109 atoms): 1,438 s on 8 vCPUs (AMD EPYC).", "a stretch of the search for the lowest path, which is many r²SCAN relaxations and elastic bands, in our DFT code (109 atoms): 617 s on one H100."]}